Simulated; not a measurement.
{"formula": "SrBi2B4O10", "space_group": "P-1", "property": "Seebeck coefficient against doping and temperature", "of": {"carriers": "holes"}, "method": {"name": "Boltzmann equation at a constant relaxation time, on r²SCAN's bands with spin–orbit coupling", "program": "The DFT code and BoltzTraP2 26.3.1", "known_error": "In our only tests with gaps over 1 eV in r²SCAN, on three oxides and TiCoSb, whose gaps reach 2.2 eV, it fell short of all 14 measured coefficients, typically by a third. Our checks add no k-points between the lines that a note describes, so a value can occasionally be off by several times what they show, above all where many bands cross near an edge, as in a supercell."}, "notes": ["Each mass is that of one parabolic band with as many holes and the same conductivity or Seebeck coefficient.", "The values without an axis are for grains of all orientations side by side. In so low a symmetry the axes are the conductivity's principal ones, which are found anew at each doping and temperature.", "While one sign of carrier conducts, the coefficient depends on how the relaxation time changes with energy, and not on its length. The second set of values has scattering in proportion to the density of states, which in doped crystals missed measurements by more, nearly always falling short, and sometimes had the wrong sign.", "The highest power factor is sought among the dopings of 10¹⁷ to 10²¹ per cm³ that give the coefficient the carriers' own sign, and leave the Fermi level within 0.5 eV of the gap.", "Doping only moves the Fermi level in the static crystal's bands, which is crude at 10²¹ per cm³. Phonon drag and polarons are left out, and whether the crystal can be so doped or so heated isn't calculated.", "The remaining notes are on the crystal's structure and ground state.", "With spin–orbit coupling a gap in r²SCAN is usually too narrow, so it needn't be nearer the real one than the gap without."], "values": {"net_doping_per_cm3": [1e+18, 1e+19, 1e+20, 1e+21], "seebeck_coefficient_microvolt_per_K": {"300 K": [708, 510, 312, 111], "600 K": [744, 545, 346, 141], "900 K": [770, 572, 373, 172]}, "seebeck_coefficient_with_scattering_by_density_of_states_microvolt_per_K": {"300 K": [682, 483, 287, 104], "600 K": [747, 548, 350, 155], "900 K": [785, 586, 388, 193]}, "seebeck_coefficient_by_axis_microvolt_per_K": {"best conducting": {"300 K": [710, 511, 313, 112], "600 K": [743, 545, 346, 140], "900 K": [768, 569, 370, 169]}, "second": {"300 K": [703, 505, 306, 102], "600 K": [735, 536, 337, 130], "900 K": [761, 563, 364, 171]}, "third": {"300 K": [712, 513, 316, 121], "600 K": [757, 559, 360, 159], "900 K": [786, 588, 389, 181]}}, "conductivity_over_relaxation_time_1e18_per_ohm_m_s": {"300 K": [0.0077, 0.077, 0.75, 6.4], "600 K": [0.0052, 0.052, 0.51, 4.4], "900 K": [0.004, 0.04, 0.4, 3.5]}, "conductivity_over_relaxation_time_by_axis_1e18_per_ohm_m_s": {"best conducting": {"300 K": [0.012, 0.12, 1.2, 10], "600 K": [0.0083, 0.083, 0.82, 7.0], "900 K": [0.0064, 0.064, 0.63, 5.5]}, "second": {"300 K": [0.0065, 0.065, 0.64, 5.3], "600 K": [0.0042, 0.042, 0.41, 3.4], "900 K": [0.0031, 0.031, 0.3, 2.6]}, "third": {"300 K": [0.0043, 0.043, 0.42, 3.6], "600 K": [0.0031, 0.031, 0.31, 2.7], "900 K": [0.0026, 0.026, 0.26, 2.3]}}, "fermi_level_below_the_valence_band_top_eV": {"300 K": [-0.16, -0.1, -0.04, 0.04], "600 K": [-0.37, -0.25, -0.13, 0.01], "900 K": [-0.58, -0.41, -0.23, -0.03]}, "conductivity_mass_in_electron_masses": {"300 K": [3.7, 3.7, 3.7, 4.4], "600 K": [5.4, 5.4, 5.5, 6.4], "900 K": [7.0, 7.0, 7.1, 8.1]}, "seebeck_mass_in_electron_masses": {"300 K": [5.3, 5.3, 5.2, 4.1], "600 K": [3.5, 3.5, 3.4, 2.8], "900 K": [2.8, 2.8, 2.8, 2.5]}, "highest_power_factor_over_relaxation_time_1e10_W_per_m_K2_s": {"300 K": 11, "600 K": 10, "900 K": 11}, "doping_at_that_power_factor_per_cm3": {"300 K": 4e+20, "600 K": 5e+20, "900 K": 8e+20}, "seebeck_coefficient_at_that_power_factor_microvolt_per_K": {"300 K": 186, "600 K": 198, "900 K": 196}, "gap_of_these_bands_eV": 3.59}, "structure": {"cell": {"a": 6.814, "b": 6.896, "c": 9.823, "alpha": 96.16, "beta": 109.12, "gamma": 101.61}, "sites": [["Sr", "2i", 0.0344, 0.3488, 0.166], ["Bi", "2i", 0.2653, 0.8613, 0.3361], ["Bi", "2i", 0.3017, 0.4775, 0.5978], ["B", "2i", 0.1542, 0.8921, 0.6326], ["B", "2i", 0.2005, 0.1998, 0.8248], ["B", "2i", 0.3975, 0.7042, 0.073], ["B", "2i", 0.4136, 0.2498, 0.0956], ["O", "2i", 0.0595, 0.317, 0.7493], ["O", "2i", 0.0824, 0.6842, 0.6056], ["O", "2i", 0.1149, 0.985, 0.7516], ["O", "2i", 0.211, 0.6681, 0.0947], ["O", "2i", 0.2202, 0.2085, 0.982], ["O", "2i", 0.2513, 0.9941, 0.5517], ["O", "2i", 0.3553, 0.6073, 0.4142], ["O", "2i", 0.3964, 0.7269, 0.933], ["O", "2i", 0.4125, 0.2799, 0.8176], ["O", "2i", 0.4226, 0.2774, 0.2363]], "relaxed_in": "r²SCAN", "starting_structure": "a calculated one from the Materials Project"}, "ground_state": {"method": "r²SCAN", "program": "dft", "energy_above_hull_meV_per_atom": 0, "magnetic_order": "none"}, "notes_on_the_results": {"notes": ["The bands have a gap of 3.59 eV, against a gap of 4.19 eV without spin–orbit coupling.", "Within 0.3 eV of their top, the valence bands have maxima at a point near k = (0.33, 0.3, −0.12) (2 valleys), at Γ (one valley), at a point near k = (−0.15, 0.03, 0.56) (2 valleys, 0.17 eV lower) and at the zone-boundary point k = (0, 0.5, −0.5) (one valley, 0.21 eV lower). Here k is in the reciprocal axes of the conventional cell. Valleys with a barrier of under 15 meV between them count as one. Where two bands cross, the interpolation can make the crossing look like a valley.", "The sums count the calculated bands' states within 1.2 eV of the band edges, with BoltzTraP2's limit on the Fermi function's argument (fd._FD_XMAX) set to 60. For the second set, our script finds the mean squared velocity at each energy in bins of 0.005 meV, on up to eight randomly shifted k-meshes.", "BoltzTraP2 interpolated the bands from 635 k-points that symmetry leaves distinct, and misses further points near the edges by about 1 meV. The crystal's lattice planes lie up to 9.1 Å apart, so each k-point near a band edge was put on a line of 16 across the zone, at right angles to those planes. As a check, the sums were repeated with lines of half as many, and with a Fourier series that is smoother from one line to the next, each time with other random shifts. That changes the given tables of Seebeck coefficients and conductivities by 1% or less, with a coefficient's size taken as at least 86 μV/K and at most 500.", "The remaining notes are on the crystal's structure and ground state.", "Without spin–orbit coupling, a wide gap in r²SCAN of an oxide of Bi is typically within about 10% of the measured edge of absorption."]}, "run_times": {"this_property": ["r²SCAN+SOC single point with band energies, 2 runs (34 atoms, 24 k-points): 57 s (bands at 61 k-points) and 95 s (bands at 123 k-points) on 16 vCPUs (AMD EPYC).", "r²SCAN+SOC single point with band energies, 3 runs (34 atoms, 24 k-points): from 3.0 min to 5.3 min (both of those: bands at 164 k-points) on 16 vCPUs (Intel Xeon), summing to 11 min.", "BoltzTraP2, band interpolation and Boltzmann transport, 3 runs (34 atoms, 14 bands): from 17 s (319 irreducible k-points) to 25 s (635 irreducible k-points) on 4 vCPUs (AMD EPYC), summing to 66 s.", "BoltzTraP2, band interpolation and search for valleys (34 atoms, 14 bands, 148 irreducible k-points): 3 s on 4 vCPUs (AMD EPYC).", "Together these used 3.8 vCPU-hours."]}}